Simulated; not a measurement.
{"formula": "Cs2SnOS2", "space_group": "C2/m", "property": "refractive index and optical absorption", "method": {"name": "r²SCAN+rVV10 by independent particles, moved to HSE06's gap, without excitons, local fields, phonons or spin–orbit coupling", "program": "dft", "known_error": "In our tests on 54 crystals with direct gaps over 1.2 eV, it missed the refractive index measured below the gap by 3% on average, while Abbe numbers were about a quarter too high, and absorption near the edge was often only half the measured."}, "notes": ["The onsets share the error of HSE06's gap. In our tests on 150 semiconductors to which it gave 1 to 4 eV, HSE06 missed the measured gap by 0.3 eV on average, and was up to about 1 eV too narrow in ionic ones.", "The remaining notes are on the crystal's structure and ground state.", "The gap in r²SCAN+rVV10 is typically 20 to 30% too narrow, by our tests."], "structure": {"cell": {"a": 14.793, "b": 7, "c": 10.118, "beta": 131.41}, "sites": [["Cs", "4i", 0.0582, 0, 0.2966], ["Cs", "4i", 0.3154, 0, 0.199], ["Sn", "4i", 0.3798, 0, 0.8171], ["O", "4g", 0, 0.3021, 0], ["S", "4i", 0.1994, 0, 0.7613], ["S", "4i", 0.3768, 0, 0.5838]], "relaxed_in": "r²SCAN+rVV10", "starting_structure": "a calculated one, made by putting other elements into a structure from the Materials Project or the Crystallography Open Database and relaxing it with the learned potential PET-OMat"}, "values": {"refractive_index_at_long_wavelengths": 1.88, "electronic_permittivity": 3.52, "refractive_index_at_589_nm": 1.94, "refractive_index_at_589_nm_by_polarisation": {"along b": 1.81, "at 59° from c": 1.93, "at 18° from a": 2.06}, "birefringence_at_long_wavelengths": 0.214, "birefringence_at_589_nm": 0.252, "abbe_number": 20, "onset_of_direct_absorption_at_1_per_μm_eV": 3.72, "onset_above_band_gap_eV": 0.22, "onset_of_direct_absorption_at_10_per_μm_eV": 4.38, "direct_absorption_at_589_nm_per_μm": 0, "efficiency_of_an_ideal_solar_cell_0.5_μm_thick_by_direct_absorption_percent": 0.5}, "ground_state": {"method": "r²SCAN+rVV10", "program": "dft", "energy_above_hull_meV_per_atom": 80, "magnetic_order": "none"}, "notes_on_the_results": {"notes": ["Every transition is moved up by 0.71 eV, which makes the least direct gap 3.51 eV, as in HSE06. That is also its band gap, to within 0.02 eV.", "The transition across r²SCAN+rVV10's least direct gap, at Γ, is forbidden or nearly so: its Kane energy 2|p|²/m is under 0.01 eV. The first transition at that point whose mean Kane energy is 1 eV or more lies 0.21 eV higher.", "The polarisations' onsets lie close together: their spread, from where one reaches 1 per μm to where all do, is 0.02 eV.", "Up to 11 eV, the mean ε₂, smoothed by 0.1 eV, has peaks of 4.4 at 5.2 eV, 3.5 at 6.5 eV, 5.5 at 7.0 eV and 4.3 at 8.3 eV."]}, "run_times": {"this_property": ["HSE06 single point with band energies (12 atoms, 30 k-points, bands at 4 k-points): 10 s on 16 vCPUs (AMD EPYC).", "r²SCAN+rVV10 single point with independent-particle optics (12 atoms, 45 k-points, 118 bands, k·p interpolation between the k-points): 1.7 min on 4 vCPUs (Intel Xeon).", "r²SCAN+rVV10 single point with independent-particle optics (12 atoms, 45 k-points, 1 k-point for the optics, 28 empty bands): 55 s on 4 vCPUs (Intel Xeon).", "Together these used 13 vCPU-minutes."]}}